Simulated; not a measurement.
{"formula": "Ag2HgGeSe3S", "space_group": "Cm", "property": "Bader charges", "method": {"name": "r²SCAN+rVV10, with Bader's analysis of the density", "program": "our DFT code", "known_error": "In our tests on over 100 crystals, our DFT code's and VASP's mean charges of an element differed by 0.01 e in the median, and by about 0.3 e at most, in perchlorates, where our DFT code's match a calculation with all the electrons."}, "notes": ["A Bader charge is not an oxidation state: in a salt it's usually smaller, and in an alloy it also counts how the atoms share the space.", "Our own script averages the atoms' charges, and gives any maximum of the density on a bond between two like atoms of a non-metal or metalloid to those atoms.", "The values leave out spin–orbit coupling.", "The remaining notes are on the crystal's structure and ground state.", "The ground state's two gaps alone don't show whether spin–orbit coupling has inverted the bands.", "r²SCAN+rVV10 puts Cu's and Ag's filled d levels too high, so such a compound's gap is typically 0.6 to 1.1 eV too narrow, and can close."], "caution": "The crystal's structure or ground state is in some doubt; see the notes after the results.", "values": {"mean_charges_e": {"Ag": 0.36, "Hg": 0.47, "Ge": 1.12, "Se": -0.52, "S": -0.74}, "mean_basin_volumes_Å3": {"Ag": 22.5, "Hg": 26.2, "Ge": 15.3, "Se": 29.1, "S": 25.7}}, "structure": {"cell": {"a": 8.22, "b": 8.215, "c": 7.163, "beta": 124.36}, "sites": [["Ag", "4b", 0, 0.2247, 0], ["Hg", "2a", 0.5639, 0, 0.4905], ["Ge", "2a", 1.0341, 0, 0.4805], ["Se", "2a", 0.6824, 0, 0.2178], ["Se", "4b", 0.1245, 0.2282, 0.7252], ["S", "2a", 0.1595, 0, 0.276]], "relaxed_in": "r²SCAN+rVV10", "starting_structure": "a calculated one from the Open Quantum Materials Database"}, "ground_state": {"method": "r²SCAN+rVV10", "program": "our DFT code", "energy_above_hull_meV_per_atom": 23, "magnetic_order": "none"}, "notes_on_the_results": {"notes": ["The remaining notes are on the crystal's structure and ground state.", "The crystal's relaxation moved far from the starting structure."]}, "run_times": {"this_property": ["Our DFT code, r²SCAN+rVV10 single point with Bader charges (8 atoms, 200 k-points): 22 s on 4 vCPUs (AMD EPYC)."]}}